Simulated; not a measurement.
{"formula": "LaSc4In5", "space_group": "P4/mmm", "property": "orbital make-up of the electronic states", "method": {"name": "r²SCAN, with Löwdin's projections of the states", "program": "our DFT code", "known_error": "In our tests on 61 crystals, our DFT code and VASP agreed within 0.05 eV on a centre and 1 point on a share nine times in ten, but another choice of orbitals often changes a share by 10 to 60% of itself, and typically moves a centre by 0.1 eV, or by 0.3 for an early metal's d and 0.7 for a metal's p."}, "notes": ["Our DFT code projects the states on free atoms' orbitals, made orthogonal by Löwdin's method, and our own script averages over energy, so counts and shares are approximate.", "A shell's centre is the mean energy of the middle 80% of its filled states, over all its element's atoms, and its marks are the means around their 10% and 90% points. Its count includes its share of the bonds, so a formally empty shell has one too.", "Energies are from the Fermi level, and states are counted down to −12 eV, or −17 for La 5d, Sc 3d, In 5s and In 5p. A shell may have gaps between its marks, so its centre is a mean and needn't be a level. Weight in a distant band can pull a mark far out, and the centre too.", "Densities of states are of both spins, and are converged to about 5%, except beside narrow peaks and in dips. Those at the Fermi level are averaged over about 0.1 eV, so beside a steep edge they take in its tail.", "The rest of the states lies in shells that aren't named, such as most elements' outer s, or in no orbital, as between the atoms. Most metals' empty p shells aren't projected on, so their neighbours' counts and shares take in part of that weight.", "The d shells of La and Sc are wide enough to take in part of the neighbours' states, so their weight in the filled states and at the Fermi level can be too high.", "The f shell of La is empty in the free atom, so its count is mixed in from other states, and its weight in the filled states and at the Fermi level depends much on the projection.", "These states are calculated without spin–orbit coupling, which would split In 5p."], "structure": {"cell": {"a": 3.631, "c": 18.149}, "sites": [["La", "1a", 0, 0, 0], ["Sc", "2g", 0, 0, 0.2176], ["Sc", "2g", 0, 0, 0.406], ["In", "1d", 0.5, 0.5, 0.5], ["In", "2h", 0.5, 0.5, 0.1239], ["In", "2h", 0.5, 0.5, 0.3118]], "relaxed_in": "r²SCAN", "starting_structure": "a calculated one from the Alexandria database"}, "values": {"filled_shells": {"La 5d": {"electrons_per_atom": 2.3, "centre_eV": -1.76, "lower_mark_eV": -5.4, "upper_mark_eV": -0.2}, "La 4f": {"electrons_per_atom": 0.2, "centre_eV": -0.98, "lower_mark_eV": -3.2, "upper_mark_eV": -0.1}, "Sc 3d": {"electrons_per_atom": 1.9, "centre_eV": -1.65, "lower_mark_eV": -5.1, "upper_mark_eV": -0.2}, "In 5s": {"electrons_per_atom": 1.2, "centre_eV": -5.94, "lower_mark_eV": -7.8, "upper_mark_eV": -3.0}, "In 5p": {"electrons_per_atom": 2.3, "centre_eV": -2.49, "lower_mark_eV": -6.0, "upper_mark_eV": -0.8}}, "states_at_the_fermi_level_per_eV_per_atom": 0.55, "mean_states_per_eV_per_atom_in_ranges_from_the_fermi_level": {"−1.5 to 0 eV": 0.58, "−0.3 to 0 eV": 0.65, "0 to 0.3 eV": 0.53, "0 to 1.5 eV": 1.17}, "shares_at_the_fermi_level_percent": {"Sc 3d": 57, "In 5p": 16, "La 5d": 14, "In 5s": 4, "La 4f": 2, "the rest": 6}, "states_at_the_fermi_level_per_eV_per_atom_of_its_element": {"La 5d": 0.78, "La 4f": 0.13, "Sc 3d": 0.79, "In 5s": 0.041, "In 5p": 0.18}}, "ground_state": {"method": "r²SCAN", "program": "our DFT code", "energy_above_hull_meV_per_atom": 42, "magnetic_order": "none"}, "notes_on_the_results": {"notes": ["Within 1.5 eV of the Fermi level the density of states, per eV and atom and averaged over about 0.1 eV, is highest (1.62) at +0.60 eV. Within 1.5 eV of the Fermi level it is lowest (0.49) at −1.15 eV."]}, "run_times": {"this_property": ["Our DFT code, r²SCAN single point with density of states (10 atoms, 300 k-points, 1,296-point k-mesh for the density of states): 23 s on 16 vCPUs (AMD EPYC)."]}}